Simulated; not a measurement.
{"formula": "Ni2PdGe4", "space_group": "R-3m", "property": "optical response and colour of a metal", "method": {"name": "r²SCAN", "program": "dft", "known_error": "In our tests on 21 metals, its reflectance near 633 nm missed the measured one by 4 percentage points in the median, but by 19 to 28 in copper, TiN and AuAl₂, and in an earlier test by 38 in VN."}, "notes": ["The spectrum is that of independent particles, without local fields or spin–orbit coupling. The free electrons' damping isn't calculated, but taken as 0.1 eV. The transitions between bands are smeared by 0.1 eV, and their lifetimes, which would smooth peaks and dips, are left out.", "A reflectance is a flat surface's at normal incidence, and the colour is that of its mirror reflection in daylight. They and ε are means over polarisations. The film is free-standing and has that mean ε, and the sunlight is AM1.5G. The sphere is far smaller than the wavelength, and a value for a range is a mean over photon energy. The dip is the lowest clear local minimum from 390 to 750 nm, and its place is only rough.", "The lowest plasmon is taken as the first energy at which ε₁ rises through zero with an ε₂ under 2, or under 5 if that zero is sharp. The strongest peak of energy loss can lie far higher. Over 8 eV ε₁ often grazes zero, so the plasmon can be many eV wide, and another zero could have counted. Its energy hasn't been tested against measurement."], "values": {"unscreened_plasma_energy_of_free_electrons_eV": 6.37, "least_unscreened_plasma_energy_over_polarisations_eV": 4.27, "polarisation_of_plasmon_and_onset": "across c", "lowest_plasmon_eV": 17.48, "interband_onset_eV": null, "reflectance_percent": {"450 nm": 58, "550 nm": 54, "633 nm": 56, "650 nm": 57}, "permittivity_at_633_nm": {"ε1": -2.3, "ε2": 18}, "dip_in_reflectance": {"wavelength_nm": 570, "reflectance_percent": 52}, "interband_ε2": {"0.5 eV": 54, "0.75 eV": 35, "1 eV": 26, "1.25 eV": 24, "1.5 eV": 20, "2 eV": 17, "3 eV": 15, "5 eV": 9.9}, "plasmonic_quality_−ε1/ε2_at_633_nm": 0.13, "colour_CIELAB": {"L*": 79, "a*": 1, "b*": -3, "C*": 3}, "sunlight_absorbed_by_an_opaque_piece_percent": 36, "daylight_through_a_10_nm_film_percent": 23, "width_of_hyperbolic_range_eV": 0.0, "absorption_of_a_small_sphere_in_water_um2_per_um3": {"400 to 700 nm": 14, "700 to 1350 nm": 5.0}, "mean_interband_ε2_from_800_to_2500_nm": 30}, "structure": {"cell": {"a": 3.808, "c": 25.396}, "sites": [["Ni", "6c", 0, 0, 0.1013], ["Pd", "3a", 0, 0, 0], ["Ge", "6c", 0, 0, 0.1976], ["Ge", "6c", 0, 0, 0.389]], "relaxed_in": "r²SCAN", "starting_structure": "a calculated one from the Alexandria database"}, "ground_state": {"method": "r²SCAN", "program": "dft", "energy_above_hull_meV_per_atom": 46, "magnetic_order": "none"}, "notes_on_the_results": {"notes": ["The free electrons' plasma energy is 6.37 eV (7.2 across c and 4.3 along c). The plasmon is given for light polarised across c, where the crystal conducts best. With the transitions between bands, the lowest plasmon lies at 17.48 eV, where that polarisation's ε₁ rises through zero and ε₂, with the free electrons' part, is 0.59.", "Up to 8 eV, the mean ε₂ of the transitions between bands has a local peak of 54 at 0.5 eV. For light polarised across c, the ε₂ of the transitions between bands is already over 1 at 0.3 eV, the lowest energy that is looked at, so no onset is given. A clear window, in which it stays under 1 just above the plasmon, is looked for only where the plasmon lies under 5 eV.", "At 633 nm, by axis, ε is −7.3 + 18i across c and 7.6 + 17i along c. Depending on the polarisation, it reflects 61% across c and 46% along c, a contrast of 15 points.", "The absorption of a small sphere of it in water has no strong, clear peak between 0.5 and 5 eV, but rises to 54 μm² per μm³ by 5 eV. The sphere's plasmon needs ε₁ near −3.5 and a small ε₂.", "From 1.03 eV to 2.79 eV, ε₁ is negative for one polarisation and positive for another, and that is the widest of several such stretches. But to count as hyperbolic it has to be larger in size than ε₂ in both, and no such range is 0.05 eV wide. Within that stretch it comes nearest at 1.92 eV, where ε is −7.7 + 19i across c and 7.3 + 17i along c."]}, "run_times": {"this_property": ["r²SCAN single point with independent-particle optics (7 atoms, 722 k-points, 361-point k-mesh for the optics, 105 bands, k·p interpolation between the k-points): 68 s on 4 vCPUs (AMD EPYC)."]}}